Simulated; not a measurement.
{"formula": "Sr2PdCu6Si", "space_group": "R-3m", "property": "plasma frequency and Fermi velocity", "method": {"name": "r²SCAN", "program": "The DFT code and BoltzTraP2 26.3.1", "known_error": "In our tests on 28 metals, its plasma frequencies missed the measured ones by 13% in the median and were mostly too high, most of all in the magnets Fe and FeSn, at 1.7 and 2.6 times the measured."}, "notes": ["BoltzTraP2 interpolated the bands from 2496 irreducible k-points. The sums over the Fermi surface are at 300 K, without spin–orbit coupling. The plasma frequency is Drude's, unscreened. All electrons are taken to have one mean free path λ, which isn't calculated. Correlations that make electrons heavier are left out."], "values": {"plasma_frequency_eV": 3.74, "rms_fermi_velocity_1e5_m_per_s": 5.29, "resistivity_times_mean_free_path_1e-16_ohm_m2": 19.8, "lowest_plasma_frequency_eV": 2.69, "highest_plasma_frequency_eV": 4.17, "resistivity_times_mean_free_path_along_best_axis_1e-16_ohm_m2": 16.3, "resistivity_times_mean_free_path_along_worst_axis_1e-16_ohm_m2": 34.3}, "structure": {"cell": {"a": 6.177, "c": 16.858}, "sites": [["Sr", "6c", 0, 0, 0.2925], ["Pd", "3a", 0, 0, 0], ["Cu", "18h", 0.1312, 0.8688, 0.1248], ["Si", "3b", 0, 0, 0.5]], "relaxed_in": "r²SCAN", "starting_structure": "a calculated one from the Alexandria database"}, "ground_state": {"method": "r²SCAN", "program": "dft", "energy_above_hull_meV_per_atom": 94, "magnetic_order": "none"}, "notes_on_the_results": {"notes": ["The plasma frequency is 4.17 eV in the ab plane and 2.69 along c, with a root mean square of 3.74. On their own k-mesh, these sums have 0.36 states per eV and atom at the Fermi level.", "The resistivity times λ is 16.3 × 10⁻¹⁶ Ω m² in the ab plane and 34.3 along c, with a harmonic mean of 19.8."]}, "run_times": {"this_property": ["r²SCAN single point with band energies (10 atoms, 320 k-points, bands at 49 k-points): 32 s on 4 vCPUs (Intel Xeon).", "r²SCAN single point with band energies, 10 runs (10 atoms, 320 k-points): from 16 s (bands at 146 k-points) to 53 s (bands at 832 k-points) on 16 vCPUs, summing to 4.7 min.", "BoltzTraP2, band interpolation and Boltzmann transport, 5 runs (10 atoms, 4 bands): from 3 s (49 irreducible k-points) to 35 s (2,496 irreducible k-points) on 4 vCPUs (Intel Xeon), summing to 52 s.", "Together these used 80 vCPU-minutes."]}}